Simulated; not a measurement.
{"formula": "CsLuF4", "space_group": "Cmcm", "property": "electric field gradients and quadrupole couplings", "method": {"name": "r²SCAN", "program": "dft", "known_error": "In our tests on 74 crystals, 83 quadrupole couplings of various elements lay typically 10% from the measured ones, and within 25% four times in five, though small ones can be far off."}, "notes": ["The gradients are for atoms at rest. Vzz is the tensor's principal value of largest size. A coupling is the size of eQVzz/h, for the isotope's tabulated quadrupole moment Q (Stone, IAEA, INDC(NDS)-0833, 2021). A site's number counts its element's sites in the structure's order.", "Spin–orbit coupling is left out, which can move the gradients at and beside Lu. In our tests it moved some heavy elements' by next to nothing, and Bi's in Bi₂Se₃ by over half.", "The remaining notes are on the crystal's structure and ground state.", "r²SCAN puts Lu's filled 4f levels above fluorine's 2p band, so a fluoride's gap can be too narrow in r²SCAN. In our tests two Lu fluorides' gaps lay 1.2 to 1.3 eV under those with Y in place of Lu, against 0.2 to 0.3 in HSE06.", "The gap of a halide in r²SCAN is typically 25 to 35% too narrow, by our tests."], "values": {"sites": {"Cs": {"Vzz_1e21_V_per_m2": -7.27, "asymmetry": 0.46, "Vzz_axis": "along c", "isotope": "133Cs", "quadrupole_coupling_size_MHz": 0.603, "highest_NQR_line_MHz": 0.126}, "Lu": {"Vzz_1e21_V_per_m2": -18.7, "asymmetry": 0.04, "isotope": "175Lu", "quadrupole_coupling_size_MHz": 1582, "highest_NQR_line_MHz": 339}, "F1": {"Vzz_1e21_V_per_m2": 4.37, "asymmetry": 0.19}, "F2": {"Vzz_1e21_V_per_m2": 3.91, "asymmetry": 0.03}, "F3": {"Vzz_1e21_V_per_m2": 1.21, "asymmetry": 0.11}}}, "structure": {"cell": {"a": 4.315, "b": 14.035, "c": 8.429}, "sites": [["Cs", "4c", 0, 0.268, 0.25], ["Lu", "4a", 0, 0, 0], ["F", "4b", 0, 0.5, 0], ["F", "4c", 0, 0.0329, 0.25], ["F", "8f", 0, 0.1466, 0.5482]], "relaxed_in": "r²SCAN", "starting_structure": "a calculated one, made by putting other elements into a structure from the Materials Project or the Crystallography Open Database and relaxing it with the learned potential PET-OMat"}, "ground_state": {"method": "r²SCAN", "program": "dft", "energy_above_hull_meV_per_atom": 35, "magnetic_order": "none"}, "run_times": {"this_property": ["r²SCAN single point with electric field gradients (12 atoms, 144 k-points): 23 s on 4 vCPUs (Intel Xeon)."]}}